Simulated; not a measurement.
{"material": "amorphous SiO₂/largely crystalline HfO₂ with an oxide layer of 50% Dy and 50% V", "family": "dipole layers between amorphous silica and largely crystalline hafnia", "design": {"dopant": "Dy", "codopant": "V", "share": 50}, "added_cations_1e14_per_cm2": {"Dy": 3.63, "V": 3.63}, "method": "Learned potentials made this structure. NEP89 quenched the two films, and PET-MAD relaxed them, and then, with every mass set to 25 u, melted the middle of the stack at 5000 K, held it at 3200 K for 4.5 ps, cooled it to 1400 K in 9 ps and then to 100 K, and relaxed it. r²SCAN in our DFT code at 500 eV (PAW, Γ point, dipole correction) then relaxed it for up to 12 steps, towards 0.12 eV/Å. Atoms tagged 0 stayed where the potentials put them, and those tagged 2 moved as one body. The undoped stacks' and crystalline oxides' values were calculated beforehand in our DFT code, with the same PAW files. A threshold shift is the vacuum step of a blank, which is the same stack with a layer of HfO₂, less this stack's. The learned potential is poor for open 4f shells, so it melted Y in place of Dy, and only the DFT relaxation tells the two apart. There Dy is trivalent, with its 4f electrons held in the core, so their levels are left out of the gap.", "check_against_measurements": "This method missed its check: for six elements, differences between mean shifts were 0.32 V off, where 0.25 was allowed and predicting no change gives 0.44. That supports a large change's direction, and not its size. The other quantities are unchecked. Measured with Dy alone, in other stacks: about −0.25 V from a 1 nm cap, of which an unknown share reached the interface (Van Elshocht et al., Journal of Vacuum Science and Technology B 27, 209, 2009). No measured shift was compared for V.", "limits": "There is no silicon channel, gate metal or fixed charge, and the layer was put at the interface by hand. The potentials have no explicit long-range electrostatics. PET-MAD's energies favour large dipoles more than r²SCAN's do, so it probably exaggerates differences between layers. The slab's free faces can set its gap. The melt's height is fixed by an assumed volume for each oxide, which the added thickness mostly repeats.", "note": "This is one small glass. Its step scatters from glass to glass by 0.6 to 1.2 V, depending on the layer, so only the mean of many is a prediction. A state's shares are as our DFT code divides it among the atoms, and another division would give other shares.", "caution": "Some of these results are doubtful; see the notes after them.", "zero_of_the_shifts": "The blank only adds HfO₂ to HfO₂, which should shift nothing, yet its vacuum step lies 0.26 ± 0.05 V from that of the stack with no layer, for an unknown cause. So the zero of these shifts is unsure by about that much, and those from the blank were mostly more negative than the measured ones.", "threshold_shift_of_all_cells_V": {"mean": -0.297, "standard_error": 0.083, "cells": 126, "mean_from_the_stack_with_no_layer": -0.037}, "r2SCAN": {"vacuum_step_hafnia_less_silica_eV": -0.542, "slab_gap_eV": 1.867, "highest_filled_state_shares": {"O": 0.95, "Si": 0.0, "Hf": 0.05, "V": 0.0, "Dy": 0.0}, "lowest_empty_state_shares": {"O": 0.25, "Si": 0.02, "Hf": 0.0, "V": 0.73, "Dy": 0.0}, "threshold_shift_V": -1.076, "largest_force_left_eV_per_angstrom": 0.099, "dopants": {"Dy": {"effective_coordination_number": 5.95, "oxygen_bond_angstrom": 2.303, "share_of_its_oxygens_on_Si": 0.27, "share_of_its_oxygens_on_Hf": 0.64}, "V": {"effective_coordination_number": 4.13, "oxygen_bond_angstrom": 1.746, "share_of_its_oxygens_on_Si": 0.18, "share_of_its_oxygens_on_Hf": 0.53}}, "Si_O_Si_bridges": 43, "oxygens_on_one_Si": 10, "O_O_bonds": 0}, "structure_from_the_learned_potentials": {"cell_angstrom": [10.5, 10.5, 30.0], "elements": "O O O O O O Si Si O Si Si O Si Si O O O Si O O O O O Si O Si O O O O O O Si O O Si Si Si O Si O O O O Si O O O Si O O Si Si Si O Si O O O Si O Si O O O Si O O O Si O O O Hf O Hf O O Hf O O O O O Hf Hf O O O O O O Hf O Hf O O O O Hf O O O O O O Hf Hf Hf Hf O O Hf O O O Hf Hf O O O Hf O O O Hf Hf Hf O Hf O O O Hf Hf O O Hf O O O O O Hf O O V V O O Dy V O O O O Dy O O O O V O Dy Dy O O O", "tags": "010010110101110000001111100001100101110110010101000011100010001111111111211221122212122212112112111122211112121122222122212122222121121112112111111111111111111111111111", "positions_angstrom": [[6.141, 8.973, 7.57], [8.508, 6.906, 14.258], [9.391, 1.949, 9.329], [10.166, 5.298, 6.523], [0.857, 7.561, 10.032], [6.963, 2.756, 8.682], [8.362, 3.181, 9.412], [1.519, 0.057, 13.944], [1.742, 6.793, 5.751], [4.604, 8.747, 10.736], [8.683, 5.002, 7.13], [7.729, 10.027, 13.339], [3.849, 5.031, 14.272], [4.726, 3.485, 16.791], [5.403, 3.307, 6.724], [3.148, 7.397, 7.928], [1.824, 9.548, 8.252], [3.17, 6.574, 6.524], [3.683, 3.306, 8.702], [4.172, 9.455, 9.319], [5.255, 10.0, 14.244], [8.932, 0.499, 11.362], [9.78, 5.685, 11.232], [3.187, 3.994, 10.216], [5.287, 7.385, 10.258], [0.199, 6.823, 6.274], [8.494, 9.266, 6.846], [4.538, 7.1, 5.795], [6.724, 8.22, 5.274], [3.068, 2.722, 11.207], [2.932, 3.849, 13.562], [7.877, 6.436, 6.908], [0.592, 8.653, 8.84], [1.819, 4.982, 10.317], [10.077, 9.801, 9.323], [9.041, 0.423, 9.779], [2.566, 7.673, 13.018], [6.22, 9.457, 13.097], [7.638, 0.006, 9.084], [8.305, 5.02, 11.515], [6.27, 7.779, 13.162], [3.407, 5.007, 6.775], [8.854, 4.558, 8.703], [1.386, 6.768, 12.368], [5.357, 8.448, 6.212], [8.26, 3.481, 10.994], [4.016, 9.436, 6.554], [3.815, 4.543, 15.871], [8.147, 7.855, 6.064], [7.968, 3.675, 6.444], [6.979, 1.038, 6.736], [7.304, 10.127, 7.557], [3.419, 2.451, 12.785], [5.555, 5.825, 10.135], [8.772, 1.998, 13.63], [4.506, 4.257, 7.691], [0.11, 7.644, 7.676], [5.345, 5.358, 8.604], [0.006, 4.839, 14.143], [3.329, 9.028, 8.003], [9.567, 7.525, 5.296], [6.842, 2.643, 7.072], [5.641, 9.686, 11.583], [10.471, 0.064, 13.408], [3.436, 8.309, 11.793], [8.967, 0.523, 12.96], [4.402, 4.918, 10.85], [1.373, 0.798, 15.415], [7.074, 5.72, 10.702], [0.838, 6.198, 10.942], [2.052, 9.018, 13.843], [2.409, 1.184, 13.147], [10.293, 3.594, 24.724], [7.035, 5.572, 17.363], [2.895, 7.64, 19.565], [10.291, 10.284, 23.199], [5.042, 9.166, 22.911], [7.767, 4.879, 13.06], [4.751, 3.994, 20.335], [5.041, 6.444, 22.712], [5.042, 3.915, 22.902], [6.79, 3.595, 24.721], [6.108, 2.451, 20.467], [8.541, 9.17, 22.906], [4.86, 0.592, 20.308], [6.791, 5.033, 23.192], [10.294, 6.4, 24.664], [10.289, 1.151, 24.676], [0.401, 5.952, 18.51], [1.54, 9.165, 22.907], [10.274, 5.332, 21.047], [2.768, 6.706, 17.014], [1.541, 7.692, 24.296], [3.316, 10.155, 21.22], [2.128, 0.663, 17.388], [8.542, 3.92, 22.91], [5.766, 8.747, 16.752], [4.129, 1.95, 16.657], [0.988, 4.021, 16.624], [4.087, 8.006, 17.925], [5.049, 1.194, 22.715], [8.541, 6.447, 22.709], [3.288, 8.84, 24.726], [6.911, 0.101, 20.976], [7.028, 1.125, 15.712], [8.212, 4.884, 18.878], [5.221, 0.063, 16.159], [1.541, 2.446, 24.3], [8.384, 6.032, 20.581], [5.041, 7.694, 24.298], [3.478, 2.446, 20.581], [2.413, 4.738, 18.832], [10.294, 5.031, 23.192], [3.292, 6.398, 24.668], [1.546, 6.442, 22.71], [10.29, 8.842, 24.723], [3.291, 10.279, 23.198], [1.817, 9.374, 20.037], [6.791, 6.401, 24.667], [6.792, 8.843, 24.724], [8.542, 1.199, 22.715], [1.293, 1.943, 20.651], [1.543, 3.912, 22.906], [8.316, 1.831, 18.791], [3.293, 3.592, 24.723], [3.292, 5.03, 23.193], [8.541, 7.697, 24.294], [5.043, 2.447, 24.297], [3.294, 1.15, 24.667], [6.927, 8.735, 18.427], [1.538, 1.192, 22.718], [6.679, 5.075, 21.068], [5.701, 6.778, 18.33], [6.792, 10.285, 23.2], [7.962, 1.805, 20.743], [0.421, 0.153, 20.818], [3.453, 9.696, 16.726], [8.542, 2.446, 24.301], [3.199, 0.367, 19.019], [8.21, 7.801, 19.757], [6.796, 1.152, 24.675], [4.947, 4.029, 18.321], [3.324, 6.571, 13.995], [1.575, 6.185, 20.41], [9.326, 2.01, 16.582], [3.282, 5.18, 21.116], [7.983, 0.946, 17.213], [1.735, 5.39, 17.454], [9.961, 2.72, 20.601], [6.32, 6.413, 15.515], [0.035, 2.777, 14.944], [9.661, 5.886, 15.148], [5.182, 9.163, 19.381], [1.147, 2.019, 18.614], [6.245, 3.725, 16.21], [0.473, 7.899, 20.244], [6.725, 2.981, 14.114], [8.592, 9.859, 17.506], [0.191, 6.848, 16.065], [5.393, 4.967, 13.715], [1.064, 9.62, 18.119], [6.819, 6.367, 13.964], [4.946, 2.201, 13.208], [9.865, 3.412, 18.316], [10.031, 7.983, 18.032], [8.757, 4.778, 16.14], [6.345, 0.46, 18.008], [8.078, 7.252, 17.276]]}, "structure_after_r2SCAN": {"cell_angstrom": [10.5, 10.5, 30.0], "elements": "O O O O O O Si Si O Si Si O Si Si O O O Si O O O O O Si O Si O O O O O O Si O O Si Si Si O Si O O O O Si O O O Si O O Si Si Si O Si O O O Si O Si O O O Si O O O Si O O O Hf O Hf O O Hf O O O O O Hf Hf O O O O O O Hf O Hf O O O O Hf O O O O O O Hf Hf Hf Hf O O Hf O O O Hf Hf O O O Hf O O O Hf Hf Hf O Hf O O O Hf Hf O O Hf O O O O O Hf O O V V O O Dy V O O O O Dy O O O O V O Dy Dy O O O", "tags": "010010110101110000001111100001100101110110010101000011100010001111111111211221122212122212112112111122211112121122222122212122222121121112112111111111111111111111111111", "positions_angstrom": [[6.141, 8.973, 7.57], [8.469, 6.909, 14.177], [9.391, 1.949, 9.329], [10.166, 5.298, 6.523], [0.858, 7.564, 10.022], [6.963, 2.756, 8.682], [8.362, 3.178, 9.409], [1.52, 0.042, 13.867], [1.742, 6.793, 5.751], [4.614, 8.742, 10.72], [8.683, 5.002, 7.13], [7.738, 9.973, 13.309], [3.848, 5.016, 14.204], [4.757, 3.494, 16.696], [5.403, 3.307, 6.724], [3.148, 7.397, 7.928], [1.824, 9.548, 8.252], [3.17, 6.574, 6.524], [3.683, 3.306, 8.702], [4.172, 9.455, 9.319], [5.241, 10.025, 14.164], [8.906, 0.483, 11.341], [9.774, 5.682, 11.195], [3.172, 4.0, 10.195], [5.301, 7.385, 10.233], [0.199, 6.823, 6.274], [8.494, 9.266, 6.846], [4.538, 7.1, 5.795], [6.724, 8.22, 5.274], [3.028, 2.721, 11.16], [2.925, 3.83, 13.51], [7.877, 6.436, 6.908], [0.592, 8.653, 8.84], [1.811, 4.993, 10.283], [10.077, 9.801, 9.323], [9.04, 0.422, 9.771], [2.565, 7.661, 12.979], [6.217, 9.448, 13.049], [7.638, 0.006, 9.084], [8.307, 5.015, 11.5], [6.228, 7.776, 13.093], [3.407, 5.007, 6.775], [8.854, 4.558, 8.703], [1.372, 6.765, 12.342], [5.357, 8.448, 6.212], [8.256, 3.475, 10.985], [4.016, 9.436, 6.554], [3.827, 4.556, 15.802], [8.147, 7.855, 6.064], [7.968, 3.675, 6.444], [6.979, 1.038, 6.736], [7.304, 10.127, 7.557], [3.407, 2.434, 12.724], [5.548, 5.821, 10.137], [8.77, 1.975, 13.569], [4.506, 4.257, 7.691], [0.11, 7.644, 7.676], [5.345, 5.358, 8.604], [-0.029, 4.818, 14.008], [3.329, 9.028, 8.003], [9.567, 7.525, 5.296], [6.842, 2.643, 7.072], [5.651, 9.696, 11.535], [10.465, 0.024, 13.352], [3.438, 8.289, 11.755], [8.956, 0.489, 12.936], [4.388, 4.916, 10.843], [1.385, 0.808, 15.314], [7.067, 5.705, 10.696], [0.83, 6.198, 10.923], [2.051, 9.003, 13.794], [2.401, 1.161, 13.054], [10.295, 3.573, 24.563], [7.026, 5.567, 17.266], [2.876, 7.631, 19.405], [10.293, 10.263, 23.038], [5.043, 9.145, 22.75], [7.772, 4.86, 13.037], [4.806, 4.002, 20.237], [5.042, 6.423, 22.551], [5.044, 3.894, 22.741], [6.791, 3.574, 24.561], [6.14, 2.441, 20.344], [8.543, 9.148, 22.745], [4.847, 0.605, 20.178], [6.793, 5.012, 23.031], [10.296, 6.379, 24.503], [10.291, 1.13, 24.515], [0.413, 5.918, 18.358], [1.542, 9.144, 22.746], [10.29, 5.314, 20.885], [2.748, 6.724, 16.849], [1.542, 7.671, 24.135], [3.326, 10.114, 21.066], [2.097, 0.652, 17.29], [8.544, 3.898, 22.749], [5.788, 8.768, 16.629], [4.163, 1.973, 16.552], [1.0, 4.013, 16.462], [4.096, 8.009, 17.788], [5.051, 1.172, 22.554], [8.543, 6.426, 22.548], [3.29, 8.819, 24.565], [6.928, 0.077, 20.792], [7.044, 1.131, 15.602], [8.236, 4.893, 18.748], [5.226, 0.087, 16.078], [1.543, 2.424, 24.14], [8.409, 6.027, 20.438], [5.042, 7.672, 24.138], [3.528, 2.432, 20.439], [2.454, 4.728, 18.65], [10.295, 5.01, 23.032], [3.294, 6.377, 24.507], [1.548, 6.421, 22.549], [10.291, 8.821, 24.562], [3.293, 10.258, 23.037], [1.798, 9.361, 19.904], [6.792, 6.38, 24.506], [6.793, 8.822, 24.564], [8.544, 1.178, 22.554], [1.314, 1.944, 20.506], [1.545, 3.891, 22.745], [8.311, 1.871, 18.628], [3.294, 3.571, 24.562], [3.294, 5.009, 23.032], [8.542, 7.676, 24.133], [5.045, 2.426, 24.136], [3.296, 1.129, 24.506], [6.928, 8.748, 18.318], [1.539, 1.171, 22.557], [6.691, 5.065, 20.912], [5.701, 6.794, 18.21], [6.793, 10.264, 23.039], [7.982, 1.782, 20.586], [0.413, 0.156, 20.655], [3.463, 9.715, 16.633], [8.544, 2.425, 24.14], [3.166, 0.392, 18.909], [8.239, 7.789, 19.605], [6.798, 1.131, 24.514], [5.02, 4.056, 18.211], [3.326, 6.551, 13.929], [1.588, 6.163, 20.24], [9.374, 1.981, 16.45], [3.276, 5.146, 20.957], [8.002, 0.946, 17.091], [1.753, 5.388, 17.29], [9.977, 2.71, 20.45], [6.277, 6.428, 15.438], [0.056, 2.761, 14.818], [9.638, 5.862, 15.03], [5.149, 9.178, 19.22], [1.155, 2.052, 18.477], [6.261, 3.729, 16.084], [0.466, 7.875, 20.097], [6.723, 2.975, 14.015], [8.602, 9.852, 17.38], [0.183, 6.824, 15.932], [5.389, 4.958, 13.633], [1.031, 9.62, 17.989], [6.786, 6.361, 13.899], [4.942, 2.2, 13.106], [9.886, 3.431, 18.165], [10.026, 7.951, 17.895], [8.762, 4.759, 16.044], [6.365, 0.476, 17.898], [8.06, 7.245, 17.148]]}, "notes_on_the_results": {"known_limit": "Where our DFT code holds a lanthanide's 4f shell in the core, it uses pslibrary's PAW files with an added f projector. That projector was set by agreement with VASP, so a repeat in VASP isn't wholly independent. "}, "run_times": ["melt and quench of 2 cells with the learned potential PET-MAD, 64 runs (168 atoms): 2,543 to 5,725 s each on 4 vCPUs (AMD EPYC, Intel Xeon).", "r²SCAN relaxation in our DFT code, 128 runs (168 atoms): 115 to 1,198 s each on 16 vCPUs (AMD EPYC, Intel Xeon).", "HSE06 single point in our DFT code, 4 runs (168 atoms): 693 to 1,513 s each on 16 vCPUs (AMD EPYC, Intel Xeon)."]}